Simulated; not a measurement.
{"formula": "C14H6CuN7", "space_group": "C222_1", "property": "electric field gradients and quadrupole couplings", "method": {"name": "r²SCAN+rVV10", "program": "dft", "known_error": "In our tests on 74 crystals, 83 quadrupole couplings of various elements lay typically 10% from the measured ones, and within 25% four times in five, though small ones can be far off."}, "notes": ["The gradients are for atoms at rest. Vzz is the tensor's principal value of largest size. A coupling is the size of eQVzz/h, for the isotope's tabulated quadrupole moment Q (Stone, IAEA, INDC(NDS)-0833, 2021). A site's number counts its element's sites in the structure's order.", "Our tests had no ²H, and no ¹⁴N in a molecule. Where water or a CH₃, NH₃ or NH₄ group turns, a measured coupling is an average, and can be far smaller.", "The remaining notes are on the crystal's structure and ground state.", "The gap in r²SCAN+rVV10 is typically 20 to 30% too narrow, by our tests."], "caution": "Some of these results are doubtful; see the notes after them.", "values": {"sites": {"Cu": {"Vzz_1e21_V_per_m2": -0.85, "asymmetry": 0.68, "Vzz_axis": "at 85° to its shortest bond (to N)", "isotope": "63Cu", "quadrupole_coupling_size_MHz": 4.5, "highest_NQR_line_MHz": 2.42}, "C1": {"Vzz_1e21_V_per_m2": 0.68, "asymmetry": 0.99}, "C2": {"Vzz_1e21_V_per_m2": -3.28, "asymmetry": 0.04}, "C3": {"Vzz_1e21_V_per_m2": -0.69, "asymmetry": 0.97}, "C4": {"Vzz_1e21_V_per_m2": -3.18, "asymmetry": 0.09}, "C5": {"Vzz_1e21_V_per_m2": 2.29, "asymmetry": 0.15}, "C6": {"Vzz_1e21_V_per_m2": -4.03, "asymmetry": 0.02}, "C7": {"Vzz_1e21_V_per_m2": 0.81, "asymmetry": 0.69}, "C8": {"Vzz_1e21_V_per_m2": -3.3, "asymmetry": 0.03}, "N1": {"Vzz_1e21_V_per_m2": -8.38, "asymmetry": 0.25, "isotope": "14N", "quadrupole_coupling_size_MHz": 4.14, "highest_NQR_line_MHz": 3.36}, "N2": {"Vzz_1e21_V_per_m2": -5.13, "asymmetry": 0.05, "isotope": "14N", "quadrupole_coupling_size_MHz": 2.53, "highest_NQR_line_MHz": 1.93}, "N3": {"Vzz_1e21_V_per_m2": -5.35, "asymmetry": 0.54, "isotope": "14N", "quadrupole_coupling_size_MHz": 2.65, "highest_NQR_line_MHz": 2.34}, "N4": {"Vzz_1e21_V_per_m2": -8.12, "asymmetry": 0.28, "isotope": "14N", "quadrupole_coupling_size_MHz": 4.01, "highest_NQR_line_MHz": 3.29}, "H1": {"Vzz_1e21_V_per_m2": 2.74, "asymmetry": 0.04, "isotope": "2H", "quadrupole_coupling_size_MHz": 0.19, "highest_NQR_line_MHz": 0.144}, "H2": {"Vzz_1e21_V_per_m2": 2.75, "asymmetry": 0.04, "isotope": "2H", "quadrupole_coupling_size_MHz": 0.19, "highest_NQR_line_MHz": 0.144}, "H3": {"Vzz_1e21_V_per_m2": 2.7, "asymmetry": 0.04, "isotope": "2H", "quadrupole_coupling_size_MHz": 0.186, "highest_NQR_line_MHz": 0.142}}}, "structure": {"cell": {"a": 4.765, "b": 19.667, "c": 15.524}, "sites": [["Cu", "4a", 0.1996, 0, 0], ["C", "4b", 0, 0.014, 0.25], ["C", "4b", 0, 0.9427, 0.25], ["C", "8c", 0.1061, 0.1252, 0.2816], ["C", "8c", 0.1194, 0.4641, 0.8582], ["C", "8c", 0.1165, 0.3305, 0.0811], ["C", "8c", 0.1883, 0.1192, 0.5504], ["C", "8c", 0.1725, 0.0565, 0.3007], ["C", "8c", 0.2334, 0.1807, 0.3228], ["N", "4b", 0, 0.8838, 0.25], ["N", "8c", 0.0335, 0.0782, 0.5268], ["N", "8c", 0.0588, 0.4795, 0.5949], ["N", "8c", 0.1545, 0.2761, 0.8603], ["H", "8c", -0.0516, 0.3551, 0.1174], ["H", "8c", 0.0257, 0.3032, 0.0266], ["H", "8c", 0.2721, 0.205, 0.6228]], "relaxed_in": "r²SCAN+rVV10", "starting_structure": "a measured one from the Crystallography Open Database"}, "ground_state": {"method": "r²SCAN+rVV10", "program": "dft", "energy_above_hull_meV_per_atom": 352, "magnetic_order": "none"}, "notes_on_the_results": {"notes": ["By Löwdin's projections, Cu's d orbitals hold 9.61 electrons, and dxy + dx²−y² − (dxz + dyz)/2 − dz² is −0.03, with z along the axis of Vzz. These counts move charge from anions to cations, so they compare only between sites with like neighbours, and to about 0.03 electron. A positive imbalance makes Vzz more positive, but uneven p orbitals, which aren't counted, often outweigh it.", "Where the asymmetry is near 1, Vzz's sign and axis say little.", "The remaining notes are on the crystal's structure and ground state.", "Its volume ends 7% smaller than in the measured structure from which it began. The calculation leaves out thermal and zero-point expansion."]}, "run_times": {"this_property": ["r²SCAN+rVV10 single point with electric field gradients (56 atoms, 81 k-points): 39 s on 16 vCPUs (AMD EPYC).", "r²SCAN+rVV10 single point (56 atoms, 81 k-points): 71 s on 16 vCPUs (AMD EPYC).", "Together these used 29 vCPU-minutes."]}}